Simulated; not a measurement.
{"material": "amorphous Mg₀.₆La₀.₄O₁.₂ on monolayer MoS₂", "family": "amorphous insulators on monolayer channels", "design": {"channel": "MoS2", "host": "Mg", "guest": "La", "share": 0.4, "nitrogen": 0}, "what": "one periodic stack of amorphous Mg₀.₆La₀.₄O₁.₂ and monolayer MoS₂, with two interfaces", "formula": "La22Mg33Mo12H8O70S24", "method": "A stack is periodic, with one perfect trigonal prismatic sheet of 12 formula units between the two faces of a film of the insulator. The film was melted and quenched alone by the learned potential PET-MAD, with every mass set to 25 u, and four hydrogens on each face, which extra anions balance (two H₂O in an oxide). Restraints kept it within 21 Å, the anions apart, and each hydrogen on an anion near its face. That potential, with D3's dispersion, laid the sheet on the film and set the stack's height. Then r²SCAN+rVV10 relaxed its atoms for up to about eight steps at Γ, and r²SCAN at one other k-point lined up the sheet and the film's middle by the potentials at their atoms. The insulator's edges are medians over 6 cells of the glass alone, which PET-MAD quenched and r²SCAN relaxed. They are from PBE0 with 1/ε∞ of exact exchange, in one snapshot of PET-MAD's zero-point and 300 K vibrations. The sheet is cut from the 2H crystal, as r²SCAN+rVV10 relaxes that. Its edges are the free sheet's in HSE06, each moved as spin–orbit coupling moves r²SCAN's. The code is our DFT code, but for the crystal, the spin–orbit shifts and the glass's ε∞, which are VASP's.", "check_against_measurements": {"summary": "This method failed its check, against 20 barriers for holes by photoemission on MoS₂ and WS₂ of one or more layers. A change of insulator was 1.31 eV off (root mean square), where 0.5 was allowed and predicting no change gives 1.28. The values were 1.0 eV off, and the worst, one each of TiO₂ and ZnO, 2.5 eV. Three changes of channel on silica were 0.95 eV off, against 0.57. Six conduction edges by internal photoemission were from 0.4 eV too low to 1.4 eV too high. These figures are from before hydrogen was tethered to the anions in the melt. The channel's gap, which the barrier for electrons subtracts, is unchecked, as are the density, the permittivity and the bonds.", "properties": {}}, "caveats": ["The barriers rest on the dipoles of the film's faces, which the potential and the assumed amount of hydrogen set, and the standard errors leave that out. The potential feels no long-range field, and nothing keeps a film unpolarised. So a stack's barriers are for the film's middle, between faces whose own can differ by 2 eV. An insulator that is grown on a sheet may meet it quite differently, and its screening of the sheet's gap isn't included.", "A stack has a gap if r²SCAN gives it over 0.3 eV at its one k-point. The others are averaged in, and the mean is unsound if they are the majority.", "By our own rule, a cell is partly crystallised if its cations' strongest Bragg peak is over half a perfect crystal's. Glassy ones have 0.15 to 0.4 of it, and some lie between.", "The hybrid's gaps of these glasses can miss those of real films by about 2 eV either way. Silica's is 9.9 eV against a measured 8.9 (Afanas'ev and Stesmans, 2000).", "The quick quench leaves defects in some films, such as molecules of water, or silicon with under four anions."], "this_stack": {"electron_barrier_ev": 3.511, "hole_barrier_ev": -0.207, "r2scan_gap_at_one_k_point_ev": 0.67}, "mean_of_all_stacks": {"electron_barrier_ev": 3.399, "hole_barrier_ev": -0.094, "percent_with_a_gap": 87.5}, "partly_crystallised": false, "strongest_bragg_peak_of_the_cations": 0.154, "closest_pair_across_without_hydrogen": {"atoms": "S–Mg", "angstrom": 2.94}, "hydrogens_on_no_anion": 0, "oxygens_with_two_or_more_hydrogens": 0, "quench_ps": 15.3, "structure_from_learned_potential": {"lattice_angstrom": [[11.0, 0.0, 0.0], [-5.5, 9.526, 0.0], [0.0, 0.0, 26.298]], "sites_fractional": [["Mo", 0.1397, 0.6692, 0.0663], ["S", 0.8064, 0.3381, 0.0071], ["S", 0.806, 0.336, 0.1251], ["Mo", 0.306, 0.0029, 0.0657], ["S", 0.9733, 0.6712, 0.008], ["S", 0.9744, 0.6718, 0.126], ["Mo", 0.1398, 0.1695, 0.0663], ["S", 0.8079, 0.8379, 0.0071], ["S", 0.8072, 0.8413, 0.1245], ["Mo", 0.306, 0.5041, 0.0664], ["S", 0.9744, 0.17, 0.0068], ["S", 0.973, 0.1707, 0.125], ["Mo", 0.4745, 0.8372, 0.0655], ["S", 0.1402, 0.504, 0.0069], ["S", 0.1386, 0.5025, 0.1252], ["Mo", 0.472, 0.3362, 0.0651], ["S", 0.1396, 0.003, 0.0069], ["S", 0.1421, 0.0048, 0.1255], ["Mo", 0.6401, 0.6714, 0.066], ["S", 0.306, 0.3377, 0.0074], ["S", 0.3063, 0.3374, 0.1254], ["Mo", 0.8069, 0.0056, 0.0655], ["S", 0.4733, 0.6698, 0.0068], ["S", 0.4736, 0.6711, 0.1253], ["Mo", 0.6402, 0.17, 0.0653], ["S", 0.3064, 0.836, 0.0068], ["S", 0.3073, 0.8357, 0.1246], ["Mo", 0.8076, 0.5036, 0.0664], ["S", 0.4725, 0.1696, 0.0062], ["S", 0.4738, 0.1715, 0.1237], ["Mo", 0.9751, 0.8389, 0.0667], ["S", 0.641, 0.5045, 0.0069], ["S", 0.6385, 0.5019, 0.1233], ["Mo", 0.9732, 0.3368, 0.0659], ["S", 0.6405, 0.0037, 0.0061], ["S", 0.6403, 0.0047, 0.1245], ["O", 0.8155, 0.9677, 0.5629], ["O", 0.6077, 0.8785, 0.6444], ["La", 0.3373, 0.6702, 0.3955], ["O", 0.6235, 0.6344, 0.6873], ["O", 0.1763, 0.1251, 0.7916], ["O", 0.4644, 0.4107, 0.3612], ["O", 0.7307, 0.4172, 0.5061], ["O", 0.358, 0.5735, 0.5999], ["O", 0.6234, 0.605, 0.5212], ["O", 0.8981, 0.6771, 0.7116], ["Mg", 0.7017, 0.8486, 0.4294], ["Mg", 0.1427, 0.0451, 0.7106], ["La", 0.9874, 0.5182, 0.4935], ["O", 0.6819, 0.9232, 0.2548], ["Mg", 0.5987, 0.0281, 0.6849], ["O", 0.4484, 0.0499, 0.8347], ["Mg", 0.4915, 0.0314, 0.4262], ["La", 0.9919, 0.132, 0.4888], ["Mg", 0.7757, 0.3677, 0.7365], ["Mg", 0.4885, 0.6783, 0.6569], ["O", 0.9267, 0.5544, 0.2641], ["La", 0.9959, 0.5034, 0.8435], ["La", 0.6612, 0.5144, 0.4415], ["O", 0.8326, 0.7084, 0.5976], ["O", 0.1959, 0.7936, 0.2615], ["O", 0.749, 0.5976, 0.3341], ["O", 0.2224, 0.9401, 0.7405], ["O", 0.6875, 0.1636, 0.742], ["La", 0.3769, 0.6473, 0.7834], ["Mg", 0.1159, 0.5778, 0.2676], ["Mg", 0.2001, 0.5263, 0.6529], ["La", 0.1679, 0.8884, 0.8245], ["La", 0.8997, 0.3296, 0.6095], ["La", 0.5892, 0.9722, 0.5631], ["O", 0.9533, 0.0283, 0.7197], ["O", 0.7492, 0.6602, 0.2242], ["O", 0.4609, 0.9059, 0.3323], ["Mg", 0.7581, 0.2089, 0.4424], ["Mg", 0.5143, 0.2467, 0.5104], ["Mg", 0.2741, 0.6648, 0.5651], ["O", 0.3001, 0.249, 0.6996], ["Mg", 0.5176, 0.2673, 0.3551], ["O", 0.6583, 0.001, 0.429], ["O", 0.4783, 0.0552, 0.5002], ["Mg", 0.803, 0.8641, 0.2276], ["La", 0.6533, 0.0053, 0.8056], ["O", 0.9273, 0.3082, 0.8998], ["La", 0.0926, 0.7866, 0.6047], ["O", 0.4372, 0.3416, 0.4679], ["La", 0.3276, 0.4177, 0.2797], ["La", 0.7122, 0.0317, 0.3337], ["O", 0.8841, 0.2654, 0.5027], ["O", 0.8061, 0.4716, 0.8007], ["O", 0.1557, 0.6757, 0.789], ["O", 0.1878, 0.7002, 0.6689], ["O", 0.0739, 0.5465, 0.5784], ["O", 0.0968, 0.7772, 0.5138], ["O", 0.1993, 0.2317, 0.8893], ["O", 0.4868, 0.3096, 0.5807], ["Mg", 0.3033, 0.3035, 0.4108], ["La", 0.8315, 0.8907, 0.6492], ["La", 0.3761, 0.4947, 0.5084], ["O", 0.2963, 0.8765, 0.4184], ["O", 0.1563, 0.4006, 0.8159], ["La", 0.0561, 0.2783, 0.7357], ["O", 0.9157, 0.5954, 0.4255], ["Mg", 0.0466, 0.6329, 0.7237], ["O", 0.0894, 0.315, 0.6469], ["Mg", 0.7875, 0.787, 0.536], ["O", 0.3359, 0.543, 0.7062], ["O", 0.4354, 0.0085, 0.2265], ["La", 0.2465, 0.2346, 0.6122], ["La", 0.444, 0.7886, 0.2512], ["Mg", 0.7113, 0.489, 0.2656], ["O", 0.1496, 0.2526, 0.3249], ["O", 0.9653, 0.8975, 0.2632], ["O", 0.6752, 0.1477, 0.6194], ["O", 0.1206, 0.5299, 0.3404], ["O", 0.2199, 0.4235, 0.4271], ["O", 0.6156, 0.7807, 0.8057], ["Mg", 0.3238, 0.875, 0.7001], ["O", 0.261, 0.5552, 0.2363], ["O", 0.8842, 0.2604, 0.3826], ["Mg", 0.0835, 0.3453, 0.3706], ["O", 0.5043, 0.3613, 0.235], ["Mg", 0.6831, 0.4951, 0.5655], ["Mg", 0.3036, 0.8613, 0.4994], ["O", 0.8993, 0.1228, 0.8144], ["O", 0.1378, 0.1082, 0.4187], ["Mg", 0.994, 0.7472, 0.2404], ["O", 0.473, 0.8755, 0.7413], ["Mg", 0.2859, 0.3145, 0.8233], ["O", 0.3018, 0.6725, 0.4915], ["O", 0.3392, 0.8572, 0.5754], ["La", 0.8735, 0.4632, 0.3492], ["O", 0.1066, 0.7118, 0.8914], ["Mg", 0.9661, 0.0005, 0.7934], ["O", 0.3466, 0.1152, 0.3212], ["O", 0.6087, 0.3764, 0.7064], ["O", 0.6115, 0.2398, 0.412], ["O", 0.6568, 0.3019, 0.3007], ["Mg", 0.2785, 0.9126, 0.3369], ["O", 0.8606, 0.8679, 0.4692], ["O", 0.4447, 0.6389, 0.3158], ["O", 0.1745, 0.2726, 0.5352], ["Mg", 0.4564, 0.4467, 0.714], ["O", 0.757, 0.8558, 0.3583], ["O", 0.9653, 0.4242, 0.711], ["Mg", 0.1487, 0.0773, 0.3374], ["O", 0.5406, 0.6584, 0.4236], ["La", 0.4421, 0.1733, 0.7512], ["O", 0.4449, 0.0738, 0.6757], ["Mg", 0.5753, 0.257, 0.6373], ["Mg", 0.4817, 0.1787, 0.2624], ["O", 0.0791, 0.8725, 0.3504], ["O", 0.7656, 0.4335, 0.6204], ["Mg", 0.0342, 0.2384, 0.8658], ["O", 0.4578, 0.4533, 0.7895], ["O", 0.0984, 0.9941, 0.6346], ["O", 0.9378, 0.8242, 0.8164], ["Mg", 0.7511, 0.567, 0.6647], ["La", 0.7358, 0.6425, 0.781], ["La", 0.0598, 0.8626, 0.4359], ["Mg", 0.8847, 0.8025, 0.3275], ["Mg", 0.592, 0.6313, 0.3514], ["H", 0.2633, 0.8747, 0.2411], ["H", 0.7067, 0.6208, 0.1917], ["H", 0.454, 0.0246, 0.1907], ["H", 0.4978, 0.3709, 0.1989], ["H", 0.4677, 0.0974, 0.867], ["H", 0.2332, 0.2585, 0.9234], ["H", 0.8952, 0.2896, 0.9343], ["H", 0.089, 0.7208, 0.9266]]}, "structure_after_r2scan": {"lattice_angstrom": [[11.0, 0.0, 0.0], [-5.5, 9.526, 0.0], [0.0, 0.0, 26.298]], "sites_fractional": [["Mo", 0.1361, 0.7029, 0.0672], ["S", 0.8043, 0.3717, 0.008], ["S", 0.8027, 0.3711, 0.1271], ["Mo", 0.3027, 0.0368, 0.0674], ["S", 0.9697, 0.7053, 0.0085], ["S", 0.9702, 0.7038, 0.1273], ["Mo", 0.1364, 0.2039, 0.0687], ["S", 0.8037, 0.8715, 0.0088], ["S", 0.8038, 0.8725, 0.1278], ["Mo", 0.302, 0.5384, 0.0686], ["S", 0.9715, 0.2039, 0.009], ["S", 0.9699, 0.2049, 0.128], ["Mo", 0.4696, 0.8712, 0.0675], ["S", 0.1364, 0.5365, 0.0079], ["S", 0.1354, 0.5378, 0.1277], ["Mo", 0.469, 0.3708, 0.0673], ["S", 0.1358, 0.0377, 0.0087], ["S", 0.1379, 0.0373, 0.1278], ["Mo", 0.6362, 0.7051, 0.068], ["S", 0.3014, 0.3716, 0.0093], ["S", 0.3032, 0.3718, 0.1279], ["Mo", 0.8041, 0.0386, 0.068], ["S", 0.469, 0.7038, 0.0087], ["S", 0.4693, 0.7055, 0.1279], ["Mo", 0.6367, 0.2051, 0.067], ["S", 0.3028, 0.8703, 0.0077], ["S", 0.3015, 0.8691, 0.1264], ["Mo", 0.8035, 0.5377, 0.0674], ["S", 0.4689, 0.2042, 0.0077], ["S", 0.4695, 0.2038, 0.1262], ["Mo", 0.9705, 0.8716, 0.0683], ["S", 0.6362, 0.5386, 0.0081], ["S", 0.6365, 0.5368, 0.1258], ["Mo", 0.9704, 0.3713, 0.0678], ["S", 0.6374, 0.0379, 0.008], ["S", 0.6372, 0.0393, 0.1263], ["O", 0.8198, 0.9548, 0.5562], ["O", 0.6111, 0.8584, 0.6395], ["La", 0.3355, 0.6637, 0.3962], ["O", 0.6283, 0.617, 0.6855], ["O", 0.1898, 0.0944, 0.7944], ["O", 0.4496, 0.401, 0.3582], ["O", 0.7018, 0.3655, 0.4998], ["O", 0.3512, 0.5471, 0.6], ["O", 0.625, 0.5814, 0.5195], ["O", 0.9054, 0.6651, 0.7064], ["Mg", 0.6948, 0.8407, 0.429], ["Mg", 0.1375, 0.0149, 0.7091], ["La", 0.0372, 0.5143, 0.4828], ["O", 0.6912, 0.9649, 0.2556], ["Mg", 0.6189, 0.0177, 0.681], ["O", 0.4699, 0.038, 0.8305], ["Mg", 0.4911, 0.0161, 0.4247], ["La", 0.9773, 0.1132, 0.4857], ["Mg", 0.7843, 0.3544, 0.7358], ["Mg", 0.4912, 0.6594, 0.6549], ["O", 0.9342, 0.5804, 0.2628], ["La", 0.0, 0.4889, 0.833], ["La", 0.6599, 0.499, 0.4419], ["O", 0.8313, 0.6896, 0.5948], ["O", 0.2235, 0.8084, 0.2635], ["O", 0.746, 0.6017, 0.3381], ["O", 0.2147, 0.9003, 0.735], ["O", 0.7515, 0.1536, 0.7338], ["La", 0.3809, 0.6232, 0.7817], ["Mg", 0.1205, 0.585, 0.2641], ["Mg", 0.1984, 0.5016, 0.6592], ["La", 0.1861, 0.8729, 0.825], ["La", 0.8997, 0.3093, 0.5959], ["La", 0.5907, 0.9543, 0.559], ["O", 0.9475, 0.9944, 0.7235], ["O", 0.7027, 0.6774, 0.2348], ["O", 0.4686, 0.913, 0.3392], ["Mg", 0.7421, 0.2252, 0.454], ["Mg", 0.4911, 0.2242, 0.511], ["Mg", 0.2734, 0.6528, 0.5712], ["O", 0.301, 0.2235, 0.6975], ["Mg", 0.5074, 0.2603, 0.3516], ["O", 0.6713, 0.0058, 0.4369], ["O", 0.4755, 0.0434, 0.4978], ["Mg", 0.8044, 0.8864, 0.2395], ["La", 0.6602, 0.9769, 0.8002], ["O", 0.9522, 0.3208, 0.9039], ["La", 0.081, 0.7619, 0.6027], ["O", 0.4251, 0.3248, 0.4653], ["La", 0.3185, 0.4151, 0.2791], ["La", 0.7178, 0.06, 0.3419], ["O", 0.8965, 0.2672, 0.5044], ["O", 0.7879, 0.441, 0.8025], ["O", 0.1853, 0.6744, 0.7915], ["O", 0.1963, 0.6807, 0.6646], ["O", 0.0683, 0.5368, 0.5694], ["O", 0.1014, 0.7787, 0.5125], ["O", 0.2078, 0.2265, 0.8915], ["O", 0.4782, 0.2913, 0.5813], ["Mg", 0.2906, 0.2908, 0.4096], ["La", 0.8312, 0.8657, 0.6491], ["La", 0.3745, 0.48, 0.5095], ["O", 0.2909, 0.8625, 0.4182], ["O", 0.1507, 0.3725, 0.814], ["La", 0.0125, 0.2423, 0.7373], ["O", 0.9191, 0.5831, 0.4266], ["Mg", 0.0728, 0.6537, 0.7247], ["O", 0.0714, 0.2969, 0.6491], ["Mg", 0.7891, 0.7687, 0.5329], ["O", 0.346, 0.5255, 0.705], ["O", 0.4522, 0.0208, 0.222], ["La", 0.2357, 0.2176, 0.612], ["La", 0.4598, 0.7991, 0.259], ["Mg", 0.7116, 0.5082, 0.2666], ["O", 0.1344, 0.248, 0.3204], ["O", 0.9707, 0.9228, 0.2727], ["O", 0.6762, 0.1297, 0.614], ["O", 0.1204, 0.5277, 0.3363], ["O", 0.2064, 0.4167, 0.4274], ["O", 0.6186, 0.7535, 0.8062], ["Mg", 0.3407, 0.8625, 0.6947], ["O", 0.2679, 0.5654, 0.2312], ["O", 0.8849, 0.276, 0.3885], ["Mg", 0.0775, 0.3433, 0.3688], ["O", 0.4999, 0.3694, 0.2328], ["Mg", 0.6834, 0.4671, 0.5618], ["Mg", 0.3043, 0.8545, 0.5021], ["O", 0.901, 0.0892, 0.823], ["O", 0.1248, 0.0924, 0.411], ["Mg", 0.0331, 0.7855, 0.2679], ["O", 0.4896, 0.8598, 0.7373], ["Mg", 0.2807, 0.2907, 0.8203], ["O", 0.2984, 0.6604, 0.4937], ["O", 0.345, 0.848, 0.5764], ["La", 0.8756, 0.4686, 0.3479], ["O", 0.1032, 0.689, 0.8919], ["Mg", 0.9764, 0.9757, 0.7974], ["O", 0.338, 0.1097, 0.3145], ["O", 0.6176, 0.3601, 0.7054], ["O", 0.6016, 0.2152, 0.4028], ["O", 0.656, 0.3145, 0.2974], ["Mg", 0.286, 0.9161, 0.339], ["O", 0.8519, 0.8394, 0.4633], ["O", 0.4362, 0.634, 0.3177], ["O", 0.166, 0.2532, 0.5327], ["Mg", 0.4595, 0.4273, 0.7111], ["O", 0.7393, 0.8604, 0.3563], ["O", 0.9897, 0.4406, 0.7325], ["Mg", 0.1333, 0.0683, 0.3299], ["O", 0.5331, 0.6493, 0.4248], ["La", 0.4376, 0.1618, 0.7507], ["O", 0.4654, 0.0644, 0.6793], ["Mg", 0.5773, 0.2381, 0.6357], ["Mg", 0.4839, 0.1869, 0.2582], ["O", 0.071, 0.8432, 0.344], ["O", 0.7675, 0.413, 0.6171], ["Mg", 0.0374, 0.228, 0.8685], ["O", 0.4561, 0.4231, 0.7868], ["O", 0.093, 0.9752, 0.6331], ["O", 0.95, 0.795, 0.8162], ["Mg", 0.7528, 0.5454, 0.6621], ["La", 0.7399, 0.622, 0.7786], ["La", 0.06, 0.8494, 0.4346], ["Mg", 0.8707, 0.806, 0.3355], ["Mg", 0.5787, 0.618, 0.3533], ["H", 0.2813, 0.8828, 0.2393], ["H", 0.6596, 0.6415, 0.2022], ["H", 0.5223, 0.0397, 0.1965], ["H", 0.487, 0.3816, 0.1973], ["H", 0.5012, 0.1015, 0.8591], ["H", 0.2562, 0.2767, 0.9215], ["H", 0.8638, 0.2751, 0.9212], ["H", 0.0476, 0.6928, 0.9196]]}, "definitions": "The barrier for holes is the channel's valence edge less the insulator's, and that for electrons is the insulator's conduction edge less the channel's. By our own rule, the glass's valence edge passes over one filled level for every 20 anions, which in oxides usually puts it 0.2 to 0.7 eV under the highest, and with nitrogen can put it further. Its conduction edge passes over up to as many empty levels that are spread over fewer than ten atoms.", "run_times": ["r²SCAN and HSE06 on the channel in our DFT code, 2 runs (3 to 12 atoms): 8 to 30 s each on 16 vCPUs (AMD EPYC, Intel Xeon).", "melt, quench and vibrations of the glass with PET-MAD, 6 runs (110 atoms): 2,169 to 2,348 s each on 4 vCPUs (AMD EPYC).", "r²SCAN relaxation of the glass in our DFT code, 6 runs (110 atoms): 108 to 551 s each on 16 vCPUs (AMD EPYC).", "levels of the glass in our DFT code, once with HSE06 and twice with dielectric-dependent PBE0, 6 runs (110 atoms): 311 to 497 s each on 16 vCPUs (AMD EPYC).", "melt and quench of the film with PET-MAD, 16 runs (133 atoms): 768 to 2,721 s each on 4 vCPUs (AMD EPYC, Intel Xeon).", "relaxation of the sheet on the film with PET-MAD and D3, 16 runs (169 atoms): 259 to 857 s each on 4 vCPUs (AMD EPYC, Intel Xeon).", "r²SCAN+rVV10 relaxation of the stack in our DFT code, 16 runs (169 atoms): 80 to 221 s each on 16 vCPUs (AMD EPYC, Intel Xeon)."]}